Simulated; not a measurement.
{"formula": "VNiRuGa", "space_group": "F-43m", "property": "magnetic ground state among collinear orders", "method": {"name": "r²SCAN", "program": "dft", "known_error": "On metals of V to Ni other than oxides and halides in our tests, it told rightly whether a magnet has a net moment or is an antiferromagnet in 82 of 96, made strong magnets' net moments 14% too large on average, and gave moments to 13 of 22 that have no magnetic order. Its competing phases and elements may have used any of our builds. Put on one zero, their energies agreed within 0.13 meV per atom in nine of ten, but about one magnetic run in fifty ended in another state."}, "notes": ["The moments are spins alone, and a site's is that within a sphere whose radius is about 0.4 of its atom's shortest bond.", "The polarisation is averaged over about 0.1 eV.", "In our tests r²SCAN made most magnetic metals' net moments too large, a few by over half. A weak moment can be several times too large, and even a large one may not be real."], "caution": "Some of these results are doubtful; see the notes after them.", "values": {"magnetic_order": "ferromagnetic", "kind_of_order_is_decided_in_this_method": true, "net_moment_μB_per_formula_unit": 2.0, "magnetisation_T": 0.45, "site_moments_μB": {"V": 1.0, "Ni": 0.85, "Ru": 0.1}, "spin_polarisation_at_fermi_level_percent": 95, "whole_band_gap_of_the_insulating_spin_eV": 0.2, "list_of_orders": [{"order": "parallel spins", "energy_meV_per_magnetic_atom": 0}, {"order": "spins opposed in 1/4 of the Ni–V pairs at 2.55 Å, half of the Ni–Ni pairs at 4.17 Å and 3/4 of the Ni–V pairs at 4.89 Å (0.6 μB on V)", "energy_meV_per_magnetic_atom": 52}, {"order": "spins opposed in 1/4 of the Ni–V pairs at 2.55 Å, half of the Ni–Ni pairs at 4.17 Å and 7/12 of the Ni–V pairs at 4.89 Å (0.7 μB on V)", "energy_meV_per_magnetic_atom": 60}]}, "structure": {"cell": {"a": 5.898}, "sites": [["V", "4a", 0, 0, 0], ["Ni", "4c", 0.25, 0.25, 0.25], ["Ru", "4d", 0.75, 0.75, 0.75], ["Ga", "4b", 0.5, 0.5, 0.5]], "relaxed_in": "r²SCAN", "starting_structure": "a calculated one from the Open Quantum Materials Database"}, "ground_state": {"method": "r²SCAN", "program": "dft", "energy_above_hull_meV_per_atom": 52}, "notes_on_the_results": {"notes": ["By their coarse meshes of k-points, the list's energies can be several meV off.", "This is the lowest state found from ten collinear starts. The list's distances and energies, per V or Ni atom, are from rougher runs with fewer k-points, on the structure relaxed from parallel spins. With the two compared states relaxed and with the full k-points, the best other state lies 52 meV per V or Ni atom higher. The list leaves out further states, from +101 up.", "It is a half-metal, with its gap in the minority spin. The polarisation's average reaches an edge of that gap, so the polarisation isn't a half-metal's 100% in the other spin, and the crystal may only be near one."]}}